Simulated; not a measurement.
{"formula": "V6CrMn2", "space_group": "C2/m", "property": "plasma frequency and Fermi velocity", "method": {"name": "r²SCAN", "program": "The DFT code and BoltzTraP2 26.3.1", "known_error": "In our tests on 28 metals, its plasma frequencies missed the measured ones by 13% in the median and were mostly too high, most of all in the magnets Fe and FeSn, at 1.7 and 2.6 times the measured."}, "notes": ["BoltzTraP2 interpolated the bands from 6166 irreducible k-points. The sums over the Fermi surface are at 300 K, without spin–orbit coupling. The plasma frequency is Drude's, unscreened. All electrons are taken to have one mean free path λ, which isn't calculated. Correlations that make electrons heavier are left out.", "These are the figures of the magnetic order that is given, and can change much with that order.", "The remaining notes are on the crystal's structure and ground state.", "r²SCAN puts the magnetic metals Cr, Fe and Co too low in energy beside many of their compounds, so one that has been made can seem unstable, most of all where that element is among its competing phases.", "r²SCAN can give a metal moments that are too large, or that the real one lacks, and can choose the wrong order."], "values": {"plasma_frequency_eV": 3.9, "rms_fermi_velocity_1e5_m_per_s": 2.84, "resistivity_times_mean_free_path_1e-16_ohm_m2": 10.1, "lowest_plasma_frequency_eV": 2.73, "highest_plasma_frequency_eV": 5.2, "resistivity_times_mean_free_path_along_best_axis_1e-16_ohm_m2": 5.73, "resistivity_times_mean_free_path_along_worst_axis_1e-16_ohm_m2": 19.2}, "structure": {"cell": {"a": 9.29, "b": 2.929, "c": 8.901, "beta": 107.3}, "sites": [["V", "4i", 0.0016, 0, 0.3332], ["V", "4i", 0.3327, 0, 0.4431], ["V", "4i", 0.3332, 0, 0.1114], ["Cr", "2a", 0, 0, 0], ["Mn", "4i", 0.3338, 0, 0.78]], "relaxed_in": "r²SCAN", "starting_structure": "a calculated one from the Alexandria database"}, "ground_state": {"method": "r²SCAN", "program": "dft", "energy_above_hull_meV_per_atom": 46, "magnetic_order": "antiferromagnetic"}, "notes_on_the_results": {"notes": ["The plasma frequency is 5.20 eV along b, 3.34 at 8° from the normal to the bc plane and 2.73 at 8° from c, with a root mean square of 3.90. On their own k-mesh, these sums have 0.93 states per eV and atom at the Fermi level.", "The resistivity times λ is 5.73 × 10⁻¹⁶ Ω m² along b, 14.2 at 3° from the normal to the bc plane and 19.2 at 3° from c, with a harmonic mean of 10.1."]}, "run_times": {"this_property": ["r²SCAN single point with band energies, 29 runs (18 atoms, 480 k-points, spin-polarised): from 42 s (bands at 111 k-points) to 1.9 min (bands at 320 k-points) on 16 vCPUs (AMD EPYC), summing to 41 min.", "BoltzTraP2, band interpolation and Boltzmann transport, 4 runs (18 atoms, 36 bands): from 8 s (111 irreducible k-points) to 28 s (1,926 irreducible k-points) on 4 vCPUs (AMD EPYC), summing to 55 s.", "BoltzTraP2, band interpolation and Boltzmann transport (18 atoms, 36 bands, 6,166 irreducible k-points): 2.7 min on 32 vCPUs (AMD EPYC).", "Together these used 12 vCPU-hours."]}}